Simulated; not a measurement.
{"formula": "CoAuZn2", "space_group": "P4/mmm", "property": "magnetic moments under pressure", "method": {"name": "r²SCAN, from cells of slightly less and more volume with the shape and atoms relaxed, at 0 K", "program": "dft", "known_error": "In our tests of r²SCAN on three strongly magnetic metals, the net moment's fall with pressure was within 12% of the measured one in two of them, but three times too small in YFe₂, and in 29 crystals whose d ln m/d ln V was 1 or more, another meta-GGA found no magnetic order in half, and typically differed by a factor of two in the rest."}, "notes": ["The values leave out spin–orbit coupling.", "The remaining notes are on the crystal's structure and ground state.", "r²SCAN puts the magnetic metals Cr, Fe and Co too low in energy beside many of their compounds, so one that has been made can seem unstable, most of all where that element is among its competing phases.", "r²SCAN can give a metal moments that are too large, or that the real one lacks, and can choose the wrong order."], "structure": {"cell": {"a": 3.017, "c": 6.05}, "sites": [["Co", "1a", 0, 0, 0], ["Au", "1b", 0, 0, 0.5], ["Zn", "2h", 0.5, 0.5, 0.2191]], "relaxed_in": "r²SCAN", "starting_structure": "a guess, made by putting other elements into a known structure and scaling its cell"}, "values": {"log_moment_slope_with_log_volume": 1.3, "hydrostatic_bulk_modulus_GPa": 135}, "ground_state": {"method": "r²SCAN", "program": "dft", "energy_above_hull_meV_per_atom": 53, "magnetic_order": "antiferromagnetic"}, "notes_on_the_results": {"notes": ["With 2% less and more volume (steps of 0.02 in ln V), and the shape and atoms relaxed, in the same magnetic order, the pressure changes by +2.85 and −2.56 GPa, which is a bulk modulus of 135 GPa. Each 1% of volume changes a by 0.33% and c by 0.33%.", "The integral of the spin density's size, which is 0.43 μB per atom, changes by −2.67% when squeezed and by +2.55% when stretched, so d ln m/d ln V is 1.30."]}, "run_times": {"this_property": ["r²SCAN relaxation in a fixed cell, 5 runs (8 atoms, 768 k-points, spin-polarised): from 6 s (1 step) to 27 s (3 steps) on 16 vCPUs, summing to 89 s."]}}